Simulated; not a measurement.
{"formula": "SrMg9In3", "space_group": "C2/m", "property": "Bader charges", "method": {"name": "r²SCAN, with Bader's analysis of the density", "program": "our DFT code", "known_error": "In our tests on over 100 crystals, our DFT code's and VASP's mean charges of an element differed by 0.01 e in the median, and by about 0.3 e at most, in perchlorates, where our DFT code's match a calculation with all the electrons."}, "notes": ["Sites are numbered by element in the order of the structure's list, and are given only where an element's atoms differ by 0.05 e or more.", "A Bader charge is not an oxidation state: in a salt it's usually smaller, and in an alloy it also counts how the atoms share the space.", "Our own script averages the atoms' charges, and gives any maximum of the density on a bond between two like atoms of a non-metal or metalloid to those atoms.", "Electrons between the atoms, as in an electride, count as an atom's unless the density has a maximum there."], "values": {"mean_charges_e": {"Sr": 1.27, "Mg": 0.93, "In": -2.98}, "charges_of_unlike_sites_e": {"Mg1": 0.61, "Mg2": 0.99, "Mg3": 0.95, "In1": -4.31, "In2": -2.31}, "mean_basin_volumes_Å3": {"Sr": 22.9, "Mg": 14.0, "In": 53.8}, "electrons_outside_the_atoms_per_formula_unit": 0.72}, "structure": {"cell": {"a": 6.024, "b": 14.504, "c": 7.87, "beta": 112.37}, "sites": [["Sr", "2a", 0, 0, 0], ["Mg", "2c", 0, 0, 0.5], ["Mg", "8j", 0.1088, 0.391, 0.2166], ["Mg", "8j", 0.1721, 0.178, 0.3554], ["In", "2d", 0, 0.5, 0.5], ["In", "4e", 0.25, 0.25, 0]], "relaxed_in": "r²SCAN", "starting_structure": "a calculated one from the Alexandria database"}, "ground_state": {"method": "r²SCAN", "program": "our DFT code", "energy_above_hull_meV_per_atom": 32, "magnetic_order": "none"}, "notes_on_the_results": {"notes": ["The density has maxima away from the nuclei, whose 0.72 electrons per formula unit belong to no atom.", "The basins leave out 3% of the cell, where the density is under 0.001 electrons per bohr³ or belongs to no atom."]}, "run_times": {"this_property": ["Our DFT code, r²SCAN single point with Bader charges (13 atoms, 375 k-points): 36 s on 16 vCPUs (AMD EPYC)."]}}